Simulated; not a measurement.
{"formula": "Y3Sc3IrTe2", "space_group": "P-62m", "property": "plasma frequency and Fermi velocity", "method": {"name": "r²SCAN", "program": "The DFT code and BoltzTraP2 26.3.1", "known_error": "In our tests on 28 metals, its plasma frequencies missed the measured ones by 13% in the median and were mostly too high, most of all in the magnets Fe and FeSn, at 1.7 and 2.6 times the measured."}, "notes": ["BoltzTraP2 interpolated the bands from 108 irreducible k-points. The sums over the Fermi surface are at 300 K, without spin–orbit coupling. The plasma frequency is Drude's, unscreened. All electrons are taken to have one mean free path λ, which isn't calculated. Correlations that make electrons heavier are left out.", "These are the figures of the magnetic order that is given, and can change much with that order."], "caution": "The crystal's structure or ground state is in some doubt; see the notes after the results.", "structure": {"cell": {"a": 7.971, "c": 4.021}, "sites": [["Y", "3f", 0.3898, 0, 0], ["Sc", "3g", 0.7705, 0, 0.5], ["Ir", "1a", 0, 0, 0], ["Te", "2d", "1/3", "2/3", 0.5]], "relaxed_in": "r²SCAN", "starting_structure": "a calculated one from the Open Quantum Materials Database"}, "values": {"plasma_frequency_eV": 1.85, "rms_fermi_velocity_1e5_m_per_s": 2.12, "resistivity_times_mean_free_path_1e-16_ohm_m2": 34.1, "lowest_plasma_frequency_eV": 1.4, "highest_plasma_frequency_eV": 2.52, "resistivity_times_mean_free_path_along_best_axis_1e-16_ohm_m2": 18.6, "resistivity_times_mean_free_path_along_worst_axis_1e-16_ohm_m2": 58.3, "spin_polarisation_of_current_percent": 24}, "ground_state": {"method": "r²SCAN", "program": "dft", "energy_above_hull_meV_per_atom": 8, "magnetic_order": "ferromagnetic", "kind_of_order_is_decided_in_this_method": false}, "notes_on_the_results": {"notes": ["The plasma frequency is 1.40 eV in the ab plane and 2.52 along c, with a root mean square of 1.85.", "The resistivity times λ is 58.3 × 10⁻¹⁶ Ω m² in the ab plane and 18.6 along c, with a harmonic mean of 34.1.", "The mean plasma frequency is 1.46 eV for the majority spin and 1.14 eV for the minority spin, which add in squares. In these sums the two spins have 0.39 and 0.33 states per eV and atom, with root-mean-square velocities of 2.27 and 1.93 × 10⁵ m/s. With one relaxation time, the current's spin polarisation is 24%, in favour of the majority spin.", "The remaining notes are on the crystal's structure and ground state.", "The magnetic order is undecided, since the lowest states are too close to rank with confidence. DFT often gives a metal weak moments that the real one lacks, so this one's may not be real."]}, "run_times": {"this_property": ["r²SCAN single point with band energies, 3 runs (9 atoms, 588 k-points, spin-polarised): from 31 s (bands at 49 k-points) to 52 s (bands at 320 k-points) on 16 vCPUs (AMD EPYC), summing to 2.0 min.", "BoltzTraP2, band interpolation and Boltzmann transport, 2 runs (9 atoms, 16 bands): 5 s (49 irreducible k-points) and 5 s (108 irreducible k-points) on 4 vCPUs (AMD EPYC).", "Together these used 32 vCPU-minutes."]}}